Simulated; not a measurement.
{"material": "amorphous SiO₂/largely crystalline HfO₂ with an oxide layer of 50% Na and 50% Ti", "family": "dipole layers between amorphous silica and largely crystalline hafnia", "design": {"dopant": "Ti", "codopant": "Na", "share": 50}, "added_cations_1e14_per_cm2": {"Na": 3.63, "Ti": 3.63}, "method": "Learned potentials made this structure. NEP89 quenched the two films, and PET-MAD relaxed them, and then, with every mass set to 25 u, melted the middle of the stack at 5000 K, held it at 3200 K for 4.5 ps, cooled it to 1400 K in 9 ps and then to 100 K, and relaxed it. r²SCAN at 500 eV (PAW, Γ point, dipole correction) then relaxed it for up to 12 steps, towards 0.12 eV/Å. Atoms tagged 0 stayed where the potentials put them, and those tagged 2 moved as one body. The undoped stacks' and crystalline oxides' values were calculated beforehand in the DFT code, with the same PAW files. A threshold shift is the vacuum step of a blank, which is the same stack with a layer of HfO₂, less this stack's.", "check_against_measurements": "This method missed its check: for six elements, differences between mean shifts were 0.32 V off, where 0.25 was allowed and predicting no change gives 0.44. That supports a large change's direction, and not its size. The other quantities are unchecked. No measured shift was compared for Na. Measured with Ti alone, in other stacks: about +0.25 V for 1 nm of its oxide (Maeng et al., Applied Physics Letters 96, 082905, 2010).", "limits": "There is no silicon channel, gate metal or fixed charge, and the layer was put at the interface by hand. The potentials have no explicit long-range electrostatics. PET-MAD's energies favour large dipoles more than r²SCAN's do, so it probably exaggerates differences between layers. The slab's free faces can set its gap. The melt's height is fixed by an assumed volume for each oxide, which the added thickness mostly repeats.", "note": "This is one small glass. Its step scatters from glass to glass by 0.6 to 1.2 V, depending on the layer, so only the mean of many is a prediction. A state's shares are as the DFT code divides it among the atoms, and another division would give other shares.", "zero_of_the_shifts": "The blank only adds HfO₂ to HfO₂, which should shift nothing, yet its vacuum step lies 0.26 ± 0.05 V from that of the stack with no layer, for an unknown cause. So the zero of these shifts is unsure by about that much, and those from the blank were mostly more negative than the measured ones.", "threshold_shift_of_all_cells_V": {"mean": -0.97, "standard_error": 0.075, "cells": 127, "mean_from_the_stack_with_no_layer": -0.704}, "r2SCAN": {"vacuum_step_hafnia_less_silica_eV": 0.104, "slab_gap_eV": 3.51, "highest_filled_state_shares": {"O": 0.94, "Si": 0.02, "Hf": 0.02, "Ti": 0.01, "Na": 0.01}, "lowest_empty_state_shares": {"O": 0.41, "Si": 0.2, "Hf": 0.01, "Ti": 0.36, "Na": 0.02}, "threshold_shift_V": -1.653, "largest_force_left_eV_per_angstrom": 0.101, "dopants": {"Na": {"effective_coordination_number": 4.45, "oxygen_bond_angstrom": 2.375, "share_of_its_oxygens_on_Si": 0.58, "share_of_its_oxygens_on_Hf": 0.47}, "Ti": {"effective_coordination_number": 4.21, "oxygen_bond_angstrom": 1.861, "share_of_its_oxygens_on_Si": 0.44, "share_of_its_oxygens_on_Hf": 0.44}}, "Si_O_Si_bridges": 43, "oxygens_on_one_Si": 10, "O_O_bonds": 0}, "structure_from_the_learned_potentials": {"cell_angstrom": [10.5, 10.5, 29.0], "elements": "O O Si O O O O O O O Si O O O Si Si O O Si Si O O Si Si O O Si O Si Si O Si Si Si Si Si O Si Si O Si O Si O O O O O Si O O O O O O Si O O O O O O O Si O O Si O O O O O Hf O O Hf O O O O O Hf Hf Hf O Hf O O O O Hf O O O Hf O O Hf Hf O O O O O O O Hf O O O Hf Hf Hf O O O O O O O O Hf O O O Hf Hf Hf O Hf O Hf O O Hf O O O O Hf Hf Hf O O Ti O O O O Ti O Na O Na Na Ti Na O Ti O O O", "tags": "010111010010110100001001011111000111000000000101000011110111110111111000211212212211112222212211112211211212211121122121221121121222211211221221111111111111111111", "positions_angstrom": [[8.918, 8.432, 8.663], [3.832, 0.116, 12.987], [9.775, 1.052, 7.43], [7.77, 10.124, 10.449], [9.656, 8.399, 11.202], [5.552, 0.861, 11.362], [4.837, 8.443, 8.261], [9.712, 8.023, 16.602], [6.283, 1.078, 8.877], [0.777, 1.049, 6.842], [7.182, 4.635, 15.929], [5.702, 6.305, 5.833], [1.045, 10.094, 10.884], [4.925, 6.612, 10.267], [7.134, 6.383, 6.705], [0.52, 8.893, 11.95], [3.78, 4.45, 5.578], [2.109, 9.531, 5.717], [1.842, 8.138, 6.559], [5.511, 2.351, 8.231], [8.172, 5.889, 16.086], [2.535, 3.349, 7.532], [4.111, 5.93, 6.229], [8.019, 3.88, 10.722], [6.579, 3.515, 8.009], [1.602, 7.631, 11.836], [0.574, 0.997, 10.2], [3.248, 2.275, 11.696], [2.108, 6.725, 13.178], [8.401, 8.627, 10.228], [4.159, 5.885, 7.853], [8.142, 3.76, 7.731], [2.794, 3.078, 9.101], [10.08, 2.869, 12.485], [2.414, 3.744, 11.84], [8.249, 1.891, 14.846], [8.94, 2.442, 7.13], [2.239, 0.499, 6.415], [9.228, 8.556, 7.073], [8.087, 7.658, 6.303], [5.133, 6.892, 8.696], [8.111, 5.044, 6.706], [3.501, 2.99, 6.267], [4.367, 2.756, 9.3], [4.866, 2.257, 6.757], [10.288, 1.72, 11.388], [2.849, 6.98, 5.91], [6.853, 4.955, 10.978], [3.508, 9.333, 8.591], [3.264, 0.193, 7.697], [6.653, 6.576, 8.247], [2.259, 8.384, 8.128], [7.275, 7.571, 10.721], [2.664, 5.279, 12.399], [1.106, 3.366, 12.722], [3.942, 0.668, 11.459], [0.204, 7.961, 6.615], [2.332, 4.186, 10.206], [7.537, 2.335, 10.802], [6.007, 4.784, 14.875], [5.811, 6.58, 12.826], [0.368, 9.348, 13.471], [8.663, 4.085, 9.242], [6.842, 0.938, 10.4], [3.647, 10.062, 10.139], [9.161, 4.048, 11.867], [6.256, 6.441, 11.324], [1.82, 1.805, 9.52], [9.502, 2.183, 13.811], [9.102, 10.183, 6.82], [2.8, 1.732, 5.485], [9.939, 0.973, 9.049], [10.395, 8.0, 23.089], [3.252, 0.125, 17.936], [8.612, 10.448, 19.869], [6.895, 2.752, 23.091], [3.853, 7.567, 18.609], [1.648, 4.045, 23.463], [3.395, 1.276, 21.701], [6.798, 7.346, 18.32], [10.393, 9.251, 21.505], [3.395, 2.75, 23.089], [5.236, 0.999, 17.966], [10.436, 9.264, 19.457], [3.444, 7.381, 13.793], [8.831, 6.532, 17.838], [8.645, 1.606, 23.515], [3.395, 6.527, 21.703], [6.896, 6.526, 21.703], [8.643, 9.295, 23.463], [8.645, 5.414, 21.99], [8.926, 7.957, 19.36], [10.396, 6.529, 21.699], [1.644, 1.604, 23.513], [8.679, 1.236, 18.033], [10.24, 2.522, 17.628], [10.366, 0.01, 17.955], [10.449, 3.796, 19.217], [3.395, 8.001, 23.09], [5.144, 1.604, 23.515], [1.609, 10.444, 19.963], [6.525, 4.66, 17.495], [10.394, 1.278, 21.703], [4.087, 2.641, 17.38], [7.999, 3.3, 15.596], [5.146, 6.854, 23.515], [3.478, 3.649, 19.319], [6.894, 9.25, 21.507], [10.394, 4.001, 21.509], [6.991, 10.19, 17.853], [5.176, 6.251, 17.874], [7.103, 9.023, 19.41], [6.896, 7.999, 23.09], [1.471, 7.972, 19.347], [0.093, 5.464, 17.912], [5.141, 4.045, 23.464], [8.641, 4.046, 23.465], [5.112, 2.437, 19.663], [6.895, 1.277, 21.703], [5.164, 10.086, 19.723], [8.647, 6.854, 23.515], [5.145, 0.164, 21.99], [8.553, 5.159, 19.547], [1.787, 2.612, 19.021], [3.395, 4.0, 21.505], [1.45, 1.165, 17.317], [6.884, 3.656, 19.354], [1.644, 0.165, 21.988], [5.22, 5.125, 19.768], [5.145, 5.415, 21.991], [5.144, 9.294, 23.463], [8.643, 0.166, 21.99], [6.894, 3.999, 21.507], [1.731, 5.083, 19.869], [3.206, 9.282, 19.422], [1.643, 9.295, 23.461], [1.371, 10.069, 15.901], [8.698, 2.655, 19.605], [3.395, 9.249, 21.506], [10.395, 2.75, 23.091], [1.914, 6.413, 18.14], [1.644, 5.415, 21.991], [1.644, 6.854, 23.515], [3.393, 5.045, 17.757], [5.144, 0.955, 14.243], [5.105, 0.275, 15.886], [0.891, 6.821, 14.216], [5.127, 7.061, 16.012], [1.874, 2.426, 15.804], [3.41, 3.386, 15.787], [1.881, 7.532, 16.531], [3.6, 8.904, 15.805], [3.394, 5.017, 15.016], [2.506, 6.451, 10.191], [7.693, 9.238, 15.861], [0.632, 8.361, 15.455], [1.41, 0.844, 14.01], [6.881, 2.196, 17.889], [4.777, 6.167, 14.464], [8.66, 0.834, 15.972], [4.334, 2.498, 14.478], [6.956, 1.323, 14.018]]}, "structure_after_r2SCAN": {"cell_angstrom": [10.5, 10.5, 29.0], "elements": "O O Si O O O O O O O Si O O O Si Si O O Si Si O O Si Si O O Si O Si Si O Si Si Si Si Si O Si Si O Si O Si O O O O O Si O O O O O O Si O O O O O O O Si O O Si O O O O O Hf O O Hf O O O O O Hf Hf Hf O Hf O O O O Hf O O O Hf O O Hf Hf O O O O O O O Hf O O O Hf Hf Hf O O O O O O O O Hf O O O Hf Hf Hf O Hf O Hf O O Hf O O O O Hf Hf Hf O O Ti O O O O Ti O Na O Na Na Ti Na O Ti O O O", "tags": "010111010010110100001001011111000111000000000101000011110111110111111000211212212211112222212211112211211212211121122121221121121222211211221221111111111111111111", "positions_angstrom": [[8.918, 8.432, 8.663], [3.812, 0.047, 12.88], [9.775, 1.052, 7.43], [7.765, 10.1, 10.45], [9.701, 8.364, 11.143], [5.551, 0.879, 11.351], [4.837, 8.443, 8.261], [9.997, 7.773, 16.4], [6.283, 1.078, 8.877], [0.777, 1.049, 6.842], [7.4, 4.413, 15.579], [5.702, 6.305, 5.833], [1.053, 10.104, 10.821], [4.947, 6.597, 10.258], [7.134, 6.383, 6.705], [0.598, 8.836, 11.831], [3.78, 4.45, 5.578], [2.109, 9.531, 5.717], [1.842, 8.138, 6.559], [5.511, 2.351, 8.231], [8.453, 5.62, 15.702], [2.535, 3.349, 7.532], [4.111, 5.93, 6.229], [8.045, 3.856, 10.73], [6.579, 3.515, 8.009], [1.722, 7.628, 11.625], [0.639, 1.007, 10.126], [3.233, 2.266, 11.631], [2.272, 6.701, 12.947], [8.422, 8.618, 10.218], [4.159, 5.885, 7.853], [8.142, 3.76, 7.731], [2.794, 3.078, 9.101], [10.212, 2.933, 12.429], [2.477, 3.765, 11.782], [8.443, 1.61, 14.535], [8.94, 2.442, 7.13], [2.239, 0.499, 6.415], [9.228, 8.556, 7.073], [8.087, 7.658, 6.303], [5.133, 6.892, 8.696], [8.111, 5.044, 6.706], [3.501, 2.99, 6.267], [4.367, 2.756, 9.3], [4.866, 2.257, 6.757], [10.489, 1.913, 11.238], [2.849, 6.98, 5.91], [6.847, 4.906, 10.932], [3.508, 9.333, 8.591], [3.264, 0.193, 7.697], [6.653, 6.576, 8.247], [2.259, 8.384, 8.128], [7.321, 7.534, 10.658], [2.879, 5.301, 12.178], [1.176, 3.553, 12.705], [3.931, 0.658, 11.4], [0.204, 7.961, 6.615], [2.247, 4.161, 10.149], [7.588, 2.306, 10.786], [6.139, 4.658, 14.642], [5.961, 6.598, 12.767], [0.457, 9.225, 13.36], [8.663, 4.085, 9.242], [6.861, 0.93, 10.398], [3.656, 10.061, 10.105], [9.165, 4.05, 11.891], [6.31, 6.413, 11.257], [1.898, 1.736, 9.414], [9.763, 2.009, 13.643], [9.102, 10.183, 6.82], [2.8, 1.732, 5.485], [9.939, 0.973, 9.049], [10.711, 7.635, 22.688], [3.594, -0.227, 17.555], [8.914, 10.108, 19.471], [7.21, 2.387, 22.691], [4.123, 7.147, 18.378], [1.963, 3.68, 23.063], [3.71, 0.912, 21.301], [7.08, 7.019, 17.963], [10.709, 8.886, 21.105], [3.711, 2.385, 22.689], [5.551, 0.67, 17.63], [10.726, 8.913, 19.047], [3.578, 7.346, 13.599], [9.104, 6.199, 17.509], [8.961, 1.241, 23.115], [3.71, 6.162, 21.303], [7.212, 6.162, 21.303], [8.959, 8.93, 23.063], [8.961, 5.049, 21.59], [9.209, 7.605, 19.023], [10.712, 6.164, 21.299], [1.96, 1.239, 23.113], [8.986, 0.917, 17.681], [10.545, 2.226, 17.25], [10.679, -0.265, 17.603], [10.75, 3.477, 18.843], [3.711, 7.636, 22.69], [5.46, 1.239, 23.114], [1.914, 10.095, 19.548], [6.851, 4.383, 17.17], [10.71, 0.913, 21.302], [4.385, 2.32, 17.075], [8.081, 3.021, 15.216], [5.461, 6.489, 23.115], [3.796, 3.304, 18.948], [7.21, 8.885, 21.106], [10.71, 3.636, 21.108], [7.283, 9.858, 17.466], [5.454, 5.934, 17.56], [7.404, 8.697, 19.024], [7.212, 7.634, 22.69], [1.748, 7.632, 18.946], [0.378, 5.139, 17.535], [5.456, 3.68, 23.064], [8.957, 3.682, 23.065], [5.431, 2.085, 19.317], [7.211, 0.912, 21.303], [5.474, 9.739, 19.344], [8.963, 6.489, 23.115], [5.46, -0.201, 21.59], [8.87, 4.823, 19.188], [2.087, 2.272, 18.701], [3.71, 3.636, 21.105], [1.782, 0.88, 17.031], [7.194, 3.309, 18.987], [1.959, -0.2, 21.588], [5.5, 4.767, 19.385], [5.46, 5.05, 21.591], [5.46, 8.93, 23.063], [8.959, -0.199, 21.59], [7.21, 3.634, 21.107], [2.056, 4.744, 19.462], [3.506, 8.928, 19.04], [1.959, 8.93, 23.061], [1.69, 9.836, 15.613], [9.012, 2.325, 19.238], [3.711, 8.884, 21.106], [10.711, 2.386, 22.691], [2.196, 6.076, 17.756], [1.96, 5.05, 21.591], [1.959, 6.489, 23.115], [3.691, 4.686, 17.319], [5.387, 0.789, 13.926], [5.422, 0.055, 15.525], [1.028, 6.679, 13.943], [5.248, 6.897, 15.792], [2.21, 2.183, 15.52], [3.688, 3.201, 15.544], [2.178, 7.287, 16.215], [3.828, 8.803, 15.45], [3.522, 4.81, 14.68], [2.445, 6.383, 9.964], [7.96, 8.924, 15.458], [0.889, 8.163, 15.234], [1.542, 0.694, 13.807], [7.186, 1.882, 17.526], [4.869, 6.028, 14.269], [8.884, 0.546, 15.632], [4.704, 2.369, 14.238], [7.232, 1.037, 13.612]]}, "run_times": ["melt and quench of 2 cells with the learned potential PET-MAD, 64 runs (162 atoms): 1,758 to 5,861 s each on 4 vCPUs (AMD EPYC, Intel Xeon).", "r²SCAN relaxation, 127 runs (162 atoms): 90 to 885 s each on 16 vCPUs (AMD EPYC, Intel Xeon).", "HSE06 single point, 4 runs (162 atoms): 445 to 780 s each on 16 vCPUs (AMD EPYC, Intel Xeon)."]}